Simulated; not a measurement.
{"material": "amorphous Si₆₁Zr₂₁Ge₁₈ oxide", "nominal_atomic_percent": {"Ge": 6.0, "O": 66.67, "Si": 20.33, "Zr": 7.0}, "how_its_cells_were_made": "The learned potential PET-MAD-S 1.6 cooled 6 melts of about 100 atoms (starting temperature 3800 to 4200 K) at 84 to 93 K/ps, with its pressure corrected to DFT's, to 45% of their starting temperature, and then to 300 K in a few ps. VASP, in r²SCAN+rVV10 without spin, then relaxed each glass's atoms and volume at 0 K. Springs kept the hot anions from pairing. So fast a quench leaves more disorder than a real glass has, and the composition may really crystallise or unmix.", "cell": "Number 2 of 6. One cell's values scatter about the glass's.", "atoms_in_the_cell": {"Ge": 6, "O": 66, "Si": 20, "Zr": 7}, "structure": {"method": "A learned potential's quench, last relaxed in r²SCAN+rVV10 by our DFT code.", "cubic_cell_side_angstrom": 11.042, "positions_angstrom": {"Ge": [[2.08, 7.78, 4.71], [9.77, 6.64, 5.53], [3.52, 4.56, 3.45], [3.98, 3.81, 9.32], [4.17, 0.08, 0.15], [9.81, 5.33, 0.09]], "O": [[8.36, 4.36, 0.1], [1.21, 9.12, 5.45], [3.52, 4.74, 1.71], [5.57, 0.12, 4.62], [2.66, 9.37, 7.72], [7.77, 0.58, 10.77], [10.99, 4.25, 10.45], [3.94, 6.69, 10.91], [6.51, 5.51, 1.9], [8.1, 3.5, 4.08], [6.04, 7.46, 4.59], [5.35, 10.77, 1.35], [7.91, 8.87, 2.38], [4.98, 7.84, 2.15], [2.28, 6.66, 6.05], [7.68, 0.51, 3.19], [5.56, 3.45, 9.95], [1.37, 4.61, 7.48], [0.78, 2.09, 0.59], [0.95, 0.19, 7.11], [6.33, 6.02, 7.13], [3.12, 10.95, 5.67], [9.6, 1.95, 10.31], [0.06, 8.46, 1.43], [10.65, 2.7, 4.43], [8.57, 7.3, 6.56], [4.94, 7.71, 8.4], [4.88, 3.54, 3.75], [7.16, 1.84, 8.34], [0.69, 2.44, 8.76], [6.69, 8.84, 10.98], [7.63, 0.98, 5.87], [3.55, 8.56, 4.21], [5.25, 9.41, 6.44], [6.5, 10.36, 8.68], [8.98, 3.04, 6.57], [10.54, 9.29, 7.76], [1.72, 6.94, 8.73], [9.68, 10.74, 0.99], [6.35, 6.08, 9.9], [7.89, 9.61, 4.94], [2.72, 4.35, 10.42], [4.95, 0.98, 9.86], [8.88, 9.71, 9.79], [5.03, 0.87, 7.15], [1.12, 10.81, 1.85], [3.14, 1.23, 0.97], [1.72, 1.86, 3.19], [6.73, 2.44, 1.36], [1.96, 4.2, 4.13], [9.98, 5.02, 5.11], [9.72, 6.67, 10.03], [9.48, 7.54, 4.09], [3.41, 9.71, 10.54], [3.86, 6.16, 4.0], [10.92, 11.04, 9.68], [7.54, 8.13, 8.49], [1.08, 7.04, 3.45], [4.22, 5.24, 8.36], [10.26, 5.95, 1.69], [9.44, 0.69, 7.71], [10.88, 6.7, 6.96], [3.19, 2.73, 8.2], [1.62, 2.48, 6.05], [10.11, 9.93, 3.39], [1.6, 6.39, 0.88]], "Si": [[1.24, 2.77, 4.48], [10.8, 9.97, 1.92], [2.91, 5.55, 0.46], [1.97, 10.14, 6.48], [1.4, 6.2, 7.33], [9.38, 3.52, 5.03], [5.83, 0.76, 8.52], [4.71, 7.52, 3.68], [10.76, 10.85, 8.07], [1.69, 1.27, 1.67], [5.54, 6.16, 8.52], [7.18, 0.06, 4.64], [4.7, 10.83, 5.96], [8.82, 8.97, 3.71], [1.7, 3.03, 7.59], [9.43, 0.2, 10.46], [8.32, 1.67, 7.12], [0.49, 6.97, 1.92], [7.31, 9.31, 9.57], [0.08, 2.66, 10.27]], "Zr": [[9.54, 7.77, 8.41], [6.5, 7.89, 6.46], [7.26, 10.59, 1.48], [6.61, 3.78, 2.79], [3.21, 8.23, 9.21], [5.93, 6.94, 0.65], [7.34, 2.76, 10.6]]}}, "density": {"method": "The volume that VASP's r²SCAN+rVV10 gave after the learned potential's quench.", "known_error": "It was 4% from the measured density (root mean square) in 45 oxide glasses and dense films.", "g_per_cm3": 3.32}, "thermal_conductivity": {"method": "Calculated by the harmonic theory of Allen and Feldman, in r²SCAN+rVV10 without spin, by our plane-wave PAW DFT code. That relaxed the cell's atoms again at its volume, to 0.003 eV/Å, and found its force constants by perturbation theory, at 500 eV and Γ. They were interpolated to 4×4×4 wavevectors, with the long-ranged forces of the Born charges. A mode's diffusivity sums its couplings to the others by the heat flux, and we gave that sum's delta function a Gaussian's standard deviation of 1.4 meV, which is four spacings of the lower half of the modes. The modes have Bose–Einstein statistics, and the structure is frozen at every temperature. Anharmonicity, the long free paths of sound waves, any electrons' heat and a film's interfaces are left out.", "known_error": "It usually reads low, and it failed its check on films. For about 55 bulk oxide glasses at room temperature, it gave a median 0.8 of the measured value, and 0.65 to 1.1 for eight in ten. About a quarter of those were measured as diffusivities, which we multiplied by our own heat capacities. For 19 oxide and nitride films the median was 0.8 too, but that range was 0.5 to 1.6, and it predicted the changes between one laboratory's films no better than assuming none. In–Zn and In–Ga–Zn oxides read 0.45 to 0.75, and no oxide of Hf or Zr could be checked. Other temperatures are nearly unchecked, and the cold values can be much lower still, as Si₃N₄'s was at 100 K.", "cautions": ["Some of these results are doubtful; see the notes after them."], "at_300_k_w_per_m_k": 0.776, "along_x_y_and_z_at_300_k_w_per_m_k": [0.794, 0.709, 0.825], "by_temperature_w_per_m_k": {"100 K": 0.418, "150 K": 0.558, "200 K": 0.653, "250 K": 0.723, "300 K": 0.776, "400 K": 0.85, "500 K": 0.897, "600 K": 0.927}, "notes_on_the_results": {"cautions": ["In this cell, some interpolated modes away from Γ are imaginary, and are left out."]}}, "dielectric_response": {"method": "Perturbation theory in r²SCAN+rVV10 by our DFT code, on a shifted 2×2×2 mesh, with the ions' part from the harmonic modes at Γ. One soft mode can dominate that part in a cell.", "known_error": "These weren't themselves checked against measurements. In 356 oxide cells both constants were a median 2% above those of a method in VASP, whose static constant erred by about 25% against measured oxides. That one was 1.6 to 1.8 times too high for five of nine films with much La or Zr, and only 0.4 to 0.6 of the four highest measured constants, those of Nb₂O₅, SrTa₂O₆, LaLuO₃ and a bismuth borate.", "electronic_dielectric_constant": 2.79, "static_dielectric_constant": 13.0, "mean_born_charges_e": {"Ge": 3.48, "O": -1.83, "Si": 3.45, "Zr": 4.47}}, "run_times": ["r²SCAN+rVV10 relaxation, perturbation theory with a field and Allen–Feldman sums in our DFT code (99 atoms): 535 s on 16 vCPUs (AMD EPYC)."]}